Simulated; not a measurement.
{"formula": "LaAgSbF", "space_group": "P4/nmm", "property": "orbital make-up of the electronic states", "method": {"name": "r²SCAN, with Löwdin's projections of the states", "program": "our DFT code", "known_error": "In our tests on 61 crystals, our DFT code and VASP agreed within 0.05 eV on a centre and 1 point on a share nine times in ten, but another choice of orbitals often changes a share by 10 to 60% of itself, and typically moves a centre by 0.1 eV, or by 0.3 for an early metal's d and 0.7 for a metal's p."}, "notes": ["Our DFT code projects the states on free atoms' orbitals, made orthogonal by Löwdin's method, and our own script averages over energy, so counts and shares are approximate.", "A shell's centre is the mean energy of the middle 80% of its filled states, over all its element's atoms, and its marks are the means around their 10% and 90% points. Its count includes its share of the bonds, so a formally empty shell has one too.", "What a shell has below the lowest energy that is counted, as in the 2s bands of N, O and F, is left out, so its count can be short.", "Energies are from the valence-band top, and states are counted down to −12 eV, or −17 for Sb 5s. A shell may have gaps between its marks, so its centre is a mean and needn't be a level. Weight in a distant band can pull a mark far out, and the centre too.", "The shares of the highest filled and the lowest empty state are means over any states that are degenerate with them. Those within 0.3 eV can differ, since a flatter band nearby can outweigh that state.", "The rest of the states lies in shells that aren't named, such as most elements' outer s, or in no orbital, as between the atoms. Most metals' empty p shells aren't projected on, so their neighbours' counts and shares take in part of that weight.", "The d shell of La is wide enough to take in part of the neighbours' states, so its weight in the filled states can be too high.", "The f shell of La is empty in the free atom, so its count is mixed in from other states, and its weight in the filled states depends much on the projection.", "r²SCAN puts the empty f levels of La too low, so their share of the lowest empty states can be too high.", "These states are calculated without spin–orbit coupling, which would split Sb 5p, and could mix or swap the make-up of the band edges.", "The remaining notes are on the crystal's structure and ground state.", "r²SCAN puts Cu's and Ag's filled d levels too high, so such a compound's gap is typically 0.6 to 1.1 eV too narrow, and can close."], "structure": {"origin_choice": 2, "cell": {"a": 4.298, "c": 9.291}, "sites": [["La", "2c", 0.25, 0.25, 0.3374], ["Ag", "2a", 0.75, 0.25, 0], ["Sb", "2c", 0.25, 0.25, 0.797], ["F", "2b", 0.75, 0.25, 0.5]], "relaxed_in": "r²SCAN", "starting_structure": "a calculated one from the Alexandria database"}, "values": {"filled_shells": {"La 5d": {"electrons_per_atom": 1.6, "centre_eV": -3.97, "lower_mark_eV": -8.9, "upper_mark_eV": -1.1}, "La 4f": {"electrons_per_atom": 0.2, "centre_eV": -2.79, "lower_mark_eV": -7.6, "upper_mark_eV": -0.7}, "Ag 4d": {"electrons_per_atom": 9.8, "centre_eV": -5.09, "lower_mark_eV": -5.8, "upper_mark_eV": -3.8}, "Sb 5s": {"electrons_per_atom": 1.5, "centre_eV": -9.75, "lower_mark_eV": -10.3, "upper_mark_eV": -6.4}, "Sb 5p": {"electrons_per_atom": 3.9, "centre_eV": -2.65, "lower_mark_eV": -5.4, "upper_mark_eV": -1.1}, "F 2p": {"electrons_per_atom": 5.5, "centre_eV": -7.48, "lower_mark_eV": -7.9, "upper_mark_eV": -7.0}}, "shares_within_0.3_eV_of_the_valence_band_top_percent": {"Sb 5p": 58, "La 5d": 16, "La 4f": 13, "Ag 4d": 10, "F 2p": 1, "the rest": 2}, "shares_within_0.3_eV_of_the_conduction_band_bottom_percent": {"La 5d": 64, "La 4f": 17, "Sb 5p": 5, "Ag 4d": 2, "the rest": 11}, "shares_of_the_highest_filled_state_percent": {"Sb 5p": 60, "La 4f": 14, "La 5d": 12, "Ag 4d": 10, "F 2p": 2, "the rest": 2}, "shares_of_the_lowest_empty_state_percent": {"La 5d": 76, "La 4f": 13, "the rest": 11}}, "ground_state": {"method": "r²SCAN", "program": "our DFT code", "energy_above_hull_meV_per_atom": 54, "magnetic_order": "none"}, "run_times": {"this_property": ["Our DFT code, r²SCAN single point with density of states (8 atoms, 256 k-points, 1,014-point k-mesh for the density of states): 12 s on 16 vCPUs (Intel Xeon)."]}}